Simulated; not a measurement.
{"formula": "Y2TiVO6", "space_group": "P2_1/c", "property": "orbital make-up of the electronic states", "method": {"name": "r²SCAN+U (U = 1.4 eV on Ti and 1 eV on V), with Löwdin's projections of the states", "program": "our DFT code", "known_error": "In our tests on eleven compounds of Cr to Ni, VASP's U, which acts on other orbitals than our DFT code's, gave the d states 1 to 9 points more of the valence edge, in one made the lowest empty state another band's, and moved the d states' centre up by up to 0.4 eV and the anion's p down by up to 0.6 in the five where those were compared, while another choice of orbitals often changes a share by 10 to 60% of itself."}, "notes": ["Our DFT code projects the states on free atoms' orbitals, made orthogonal by Löwdin's method, and our own script averages over energy, so counts and shares are approximate.", "A shell's centre is the mean energy of the middle 80% of its filled states, over all its element's atoms, and its marks are the means around their 10% and 90% points. Its count includes its share of the bonds, so a formally empty shell has one too.", "What a shell has below the lowest energy that is counted, as in the 2s bands of N, O and F, is left out, so its count can be short.", "Energies are from the valence-band top, and states are counted down to −12 eV. A shell may have gaps between its marks, so its centre is a mean and needn't be a level. Weight in a distant band can pull a mark far out, and the centre too.", "The U lowers the filled states of the shell that it acts on and raises the empty ones, so these figures depend on its size.", "The shares of the highest filled and the lowest empty state are means over any states that are degenerate with them. Those within 0.3 eV can differ, since a flatter band nearby can outweigh that state.", "The rest of the states lies in shells that aren't named, such as most elements' outer s, or in no orbital, as between the atoms. Most metals' empty p shells aren't projected on, so their neighbours' counts and shares take in part of that weight.", "The d shell of Y is wide enough to take in part of the neighbours' states, so its weight in the filled states can be too high.", "The remaining notes are on the crystal's structure and ground state.", "In our tests on oxides, the gap in r²SCAN with a U missed measured ones by 0.5 eV on average, and was about as often too wide as too narrow.", "r²SCAN+U can choose the wrong magnetic order, or give one to a crystal that really has none."], "caution": "The crystal's structure or ground state is in some doubt; see the notes after the results.", "values": {"filled_shells": {"Y 4d": {"electrons_per_atom": 1.2, "centre_eV": -5.48, "lower_mark_eV": -6.8, "upper_mark_eV": -3.7}, "Ti 3d": {"electrons_per_atom": 1.9, "centre_eV": -5.77, "lower_mark_eV": -6.8, "upper_mark_eV": -2.5}, "V 3d": {"electrons_per_atom": 3.4, "centre_eV": -1.39, "lower_mark_eV": -5.9, "upper_mark_eV": -0.1}, "O 2p": {"electrons_per_atom": 5.0, "centre_eV": -4.96, "lower_mark_eV": -6.6, "upper_mark_eV": -3.6}}, "shares_within_0.3_eV_of_the_valence_band_top_percent": {"V 3d": 80, "O 2p": 12, "Ti 3d": 5, "Y 4d": 2, "the rest": 1}, "shares_within_0.3_eV_of_the_conduction_band_bottom_percent": {"Ti 3d": 73, "O 2p": 12, "Y 4d": 7, "V 3d": 5, "the rest": 3}, "shares_of_the_highest_filled_state_percent": {"V 3d": 85, "O 2p": 13, "Y 4d": 1, "the rest": 1}, "shares_of_the_lowest_empty_state_percent": {"Ti 3d": 73, "Y 4d": 13, "O 2p": 11, "the rest": 3}}, "structure": {"cell": {"a": 5.305, "b": 5.648, "c": 9.263, "beta": 124.21}, "sites": [["Y", "4e", 0.2714, 0.0692, 0.7518], ["Ti", "2a", 0, 0, 0], ["V", "2d", 0.5, 0, 0.5], ["O", "4e", 0.1234, 0.0469, 0.242], ["O", "4e", 0.2444, 0.7062, 0.0635], ["O", "4e", 0.3565, 0.1858, 0.0556]], "relaxed_in": "r²SCAN+U (U = 1.4 eV on Ti and 1 eV on V)", "starting_structure": "a calculated one from the Alexandria database"}, "ground_state": {"method": "r²SCAN+U", "program": "our DFT code", "energy_above_hull_meV_per_atom": 0, "magnetic_order": "antiferromagnetic"}, "notes_on_the_results": {"notes": ["The remaining notes are on the crystal's structure and ground state.", "The lowest calculated mixture of competing phases rests on the fitted energy of V, with which that metal's compounds are usually off by 0.1 eV for each of its atoms, and seldom by over 0.3. Alloys and other metal-rich compounds of V are left out in r²SCAN+U, and one of them might lower the mixture."]}, "run_times": {"this_property": ["Our DFT code, r²SCAN+U single point with density of states (20 atoms, 120 k-points, 880-point k-mesh for the density of states, spin-polarised): 3.4 min on 16 vCPUs (AMD EPYC)."]}}